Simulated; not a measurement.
{"formula": "LaSb5O12", "space_group": "R-3m", "property": "point defect", "of": {"defect": "O vacancy", "site": ["O", "18h", 0.1316, 0.8684, 0.7167]}, "method": {"name": "DD-RSH-CAM supercell at one k-point, with the atoms held where r²SCAN left them after a search in PBEsol, and corrected for its size", "program": "VASP 6.6.1, with our DFT code for the band gap and the permittivities, and pydefect 0.10.1 for the correction", "known_error": "Seven anion vacancies' levels were 0.2 eV from measured ones on average."}, "notes": ["Only the nearest neighbours are listed, so longer bonds may be left out.", "The remaining notes are on the crystal's structure and ground state.", "The gap in r²SCAN is typically 20 to 30% too narrow, by our tests."], "caution": "Some of these results are doubtful; see the notes after them.", "structure": {"cell": {"a": 7.306, "c": 16.551}, "sites": [["La", "3a", 0, 0, 0], ["Sb", "6c", 0, 0, 0.3476], ["Sb", "9d", 0.5, 0, 0.5], ["O", "18h", 0.1247, 0.8753, 0.1338], ["O", "18h", 0.1316, 0.8684, 0.7167]], "relaxed_in": "r²SCAN", "starting_structure": "a measured one from the Crystallography Open Database"}, "values": {"host_band_gap_eV": 5.79, "stable_charges": [2, 0, -1, -2], "further_charges_may_be_stable": true, "transition_levels": [{"charges": "+2/0", "above_valence_band_eV": 2.5, "below_conduction_band_eV": 3.29}, {"charges": "0/-1", "above_valence_band_eV": 4.72, "below_conduction_band_eV": 1.07}, {"charges": "-1/-2", "above_valence_band_eV": 5.45, "below_conduction_band_eV": 0.34}]}, "ground_state": {"method": "r²SCAN", "program": "our DFT code", "energy_above_hull_meV_per_atom": 0, "magnetic_order": "none"}, "notes_on_the_results": {"notes": ["Charges from +2 to −2 were calculated, in a supercell of 72 atoms whose images lie 10.1 Å apart. There, at one mean-value k-point, away from Γ, VASP relaxed 17 defect structures with PBEsol, and then, with r²SCAN, the best at each charge that the defect held. A relaxation stops, often at its first step in the second functional, once it is predicted to gain under 4 meV more in the first or 8 meV in the second, and that gain is counted. One that runs out of steps may have up to 50 meV left. The size correction (after Kumagai and Oba) uses a static permittivity of 11.0 to 12.7 by axis. Of two sites it is on the one that is lowest at a charge of 0, by 0.23 eV in PBEsol. Its other charges were started only there, and on another site its levels may differ.", "VASP then ran DD-RSH-CAM on five of the defect's structures and on the perfect cell, with the atoms held. Those are the states that were stable in r²SCAN or might become so, and the hybrid hasn't tested any other charge. The valence-band top is the perfect cell's highest level, moved by r²SCAN's step from its k-point to the true top, and the gap of 5.8 eV is DD-RSH-CAM's by our DFT code. These values leave out spin–orbit coupling, which hardly changes the ground state's gap. DD-RSH-CAM's share of exact exchange falls from 100% at short range to 24% at long range, which is the inverse of the crystal's electronic permittivity, and is half way between at 0.3 Å.", "As the Fermi level rises through the gap, the defect's charge seems to go from +2 to 0, then −1, then −2. (+2/0) lies 2.50 eV above the valence-band top and 3.29 eV below the conduction-band bottom. It takes more than one electron at once (negative U), and there the charge +1 lies 0.58 eV higher. (0/−1) lies 4.72 eV above the valence-band top and 1.07 eV below the conduction-band bottom. (−1/−2) lies 5.45 eV above the valence-band top and 0.34 eV below the conduction-band bottom.", "Counting from the valence-band top, the study from r²SCAN's energies, in HSE06's gap of 4.7 eV, has (+2/0) at 1.87 eV; (0/−1) at 3.88 eV; (−1/−2) at 4.46 eV. That puts (+2/0) 2.83 eV, (0/−1) 0.82 eV and (−1/−2) 0.25 eV below HSE06's conduction-band bottom.", "At a charge of 0, its 2 nearest Sb (at first 1.98 Å away) move by 0.2 to 0.4 Å inwards. At a charge of −1, with one unpaired electron and 56% of the atoms' spin on one Sb, its 2 nearest Sb (at first 1.98 Å away) move about 0.1 Å inwards. At a charge of −2, its 2 nearest Sb (at first 1.98 Å away) move about 0.1 Å inwards. At a charge of +2, one Sb atom nearby moves 1.0 Å away from the site, and then has 2 O at 1.98 Å.", "At a charge of −2, DD-RSH-CAM leaves a force of 1.3 eV/Å, net of any in the perfect cell, on an atom, so that state might gain up to some tenths of an eV by relaxing.", "The study in r²SCAN has these doubts, which the hybrid hasn't tested. A separate search, for the crystal's doping limits, found this defect lower, with a formation energy at the valence-band top of 5.06 eV at a charge of −1, 8.54 eV at −2, 13.55 eV at −3 and 17.16 eV at −4, though perhaps on another site. So a stable charge or a level may be missing or wrong here.", "In the study in r²SCAN, the last electron at a charge of −2 is bound hardly more deeply, if at all, than one that traps itself in the perfect crystal, which gains 0.45 eV with its self-interaction avoided. So it may belong or pass to the host, and that charge may not be stable. In our tests on nine oxides of Zn, Cd or main-group metals, DD-RSH-CAM's gap was always wider than the measured one, by 0.7 eV on average. So this gap may be too wide, and levels may lie nearer one edge or both than is given."]}, "run_times": {"this_property": ["Our DFT code, r²SCAN DFPT permittivity and Born charges with their ground state (18 atoms, 50 k-points, further k-points of its own for the field's response): 13 s on 16 vCPUs (AMD EPYC).", "Our DFT code, RPA@r²SCAN dielectric matrix at one q-point with its ground state (18 atoms, 4 k-points, 1,064 empty bands, 150 eV screening cutoff): 23 s on 16 vCPUs (AMD EPYC).", "Our DFT code, DD-RSH-CAM single point (18 atoms, 3×3×3 k-mesh): 33 s on 16 vCPUs (AMD EPYC).", "Our DFT code, DD-RSH-CAM's screened stand-in single point with band energies (18 atoms, 3×3×3 k-mesh, bands at 5 k-points): 62 s on 16 vCPUs (AMD EPYC).", "Our DFT code, r²SCAN single point (18 atoms, 50 k-points): 13 s on 4 vCPUs (Intel Xeon).", "Our DFT code, HSE06 single point with band energies (18 atoms, 3×3×3 k-mesh, bands at 5 k-points): 63 s on 16 vCPUs (AMD EPYC).", "Our DFT code, r²SCAN single point with band energies (18 atoms, 80 k-points, bands at 4 k-points): 18 s on 4 vCPUs (Intel Xeon).", "Our DFT code, r²SCAN DFPT Γ-point phonons, permittivity and Born charges with their ground state (18 atoms, 50 k-points, further k-points of its own for the field's response): 37 s on 16 vCPUs (AMD EPYC).", "pydefect, finite-size charge corrections, 20 runs: 2 to 3 s each on 4 vCPUs (AMD EPYC), summing to 57 s.", "Its runs, timed or not, include those on the perfect crystal, and the semilocal search for the defect's structures."]}}